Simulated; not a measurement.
{"formula": "K2Sc2NpS6", "space_group": "C2/m", "property": "effective masses", "method": {"name": "r²SCAN+rVV10 without spin–orbit coupling or phonons, as the bare bands' conductivity masses, averaged over each edge's carriers at 300 K", "program": "The DFT code and BoltzTraP2 26.3.1"}, "notes": ["A carrier's mass is the harmonic mean over directions.", "The distance to the next band is the least at one k-point, among the states within 0.1 eV of the edge.", "The masses are averaged over magnetic domains.", "The moments are held in their order, which a real crystal may have lost at 300 K. Another order, even of nearly the same energy, can halve or double a heavy mass.", "Values are capped at 50 mₑ. A heavier mass is only rough, and the interpolation's noise can make it far too light.", "In reality an actinide's 5f bands are much changed by spin–orbit coupling and by correlation, which are left out, so the figures for any edge that is made of them are only a rough guide.", "The remaining notes are on the crystal's structure and ground state.", "A partly filled 5f shell has several states in r²SCAN, and a calculation can end in one that is up to 0.1 eV per atom above the lowest, with another gap and another ranking of the magnetic orders.", "The ground state's moments on neptunium are the spins alone, without the orbital moments that spin–orbit coupling brings. The real moments on neptunium, and their order, may be quite different, or they may vanish.", "r²SCAN puts the filled 5f levels of neptunium too high and the empty ones too low, so the real gap may be much wider than r²SCAN's.", "With spin–orbit coupling a gap in r²SCAN+rVV10 is usually too narrow, so it needn't be nearer the real one than the gap without.", "r²SCAN+rVV10 can choose the wrong magnetic order, or give one to a crystal that really has none."], "caution": "Some of these results are doubtful; see the notes after them.", "values": {"electron_mass_mₑ": 4.4, "electron_masses_by_direction_mₑ": {"along a": 2.5, "along b": 3.6, "normal to the ab plane": "over 50"}, "electron_density_of_states_mass_mₑ": 5.6, "effective_density_of_conduction_states_at_300_K_per_cm3": 3.4e+20, "distance_to_the_next_conduction_band_of_its_spin_eV": 0.01, "hole_mass_mₑ": 7.3, "hole_masses_by_direction_mₑ": {"along b": 3.6, "along a": 7.6, "normal to the ab plane": "over 50"}, "hole_density_of_states_mass_mₑ": 7.5, "effective_density_of_valence_states_at_300_K_per_cm3": 5.2e+20, "distance_to_the_next_valence_band_of_its_spin_eV": 0.03}, "structure": {"cell": {"a": 6.621, "b": 11.535, "c": 7.713, "beta": 106.64}, "sites": [["K", "4g", 0, 0.1661, 0], ["Sc", "4h", 0, 0.3333, 0.5], ["Np", "2c", 0, 0, 0.5], ["S", "4i", 0.2787, 0, 0.3065], ["S", "8j", 0.2346, 0.1716, 0.6928]], "relaxed_in": "r²SCAN+rVV10", "starting_structure": "a calculated one from the Alexandria database"}, "ground_state": {"method": "r²SCAN+rVV10", "program": "dft", "energy_above_hull_meV_per_atom": 3, "magnetic_order": "antiferromagnetic"}, "notes_on_the_results": {"notes": ["Electrons: 2.53 mₑ along a, 3.62 along b and 180 normal to the ab plane, with a harmonic mean of 4.44. Their density-of-states mass, with all bands and valleys, is 5.64 mₑ. At the edge's own wavevector, the next band of its spin lies 0.11 eV higher. Among the states within 0.1 eV of the edge, that vertical distance falls to about 0.01 eV.", "Holes: 3.59 mₑ along b, 7.59 along a and 370 normal to the ab plane, with a harmonic mean of 7.26. Their density-of-states mass, with all bands and valleys, is 7.55 mₑ. At the edge's own wavevector, the next band of its spin lies 0.11 eV lower. Among the states within 0.1 eV of the edge, that vertical distance falls to about 0.03 eV.", "The gap of these bands, 1.43 eV, is well under HSE06's, 2.92, so their edges may be other states than the real ones, or have other shapes.", "The magnetic cell is twice as large as the crystal's primitive cell. That folds the bands, so the next band can be the same one, brought from another wavevector."], "on_the_method": {"known_error": "We have no test on magnets or on bands as narrow as its electrons' and holes', whose masses depend strongly on the functional, and whose real carriers often hop as small polarons."}}, "run_times": {"this_property": ["r²SCAN+rVV10 single point with band energies, 5 runs (22 atoms, 90 k-points, spin-polarised): from 2.3 min (bands at 14 k-points) to 4.9 min (bands at 51 k-points) on 16 vCPUs, summing to 18 min.", "BoltzTraP2, band interpolation and Boltzmann transport (22 atoms, 14 bands, 311 irreducible k-points): 7 s on 4 vCPUs (AMD EPYC).", "Together these used 4.8 vCPU-hours."]}}